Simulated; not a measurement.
{"formula": "Ba3ScHf2O9", "space_group": "P-3m1", "property": "magnetocrystalline anisotropy and orbital moments", "method": {"name": "r²SCAN with spin–orbit coupling, by second variation with a local stand-in for r²SCAN's exchange–correlation kernel in the spins' response", "program": "dft", "known_error": "On 20 ferromagnetic metals in our tests, given their measured structures and orders, it had the measured easy direction for 15 and the anisotropy constant within a factor of two for 10, but another order can reverse its sign."}, "notes": ["These values belong to the calculated collinear order, which may well not be the real one, and another order would have others.", "The finest k-mesh has 1,920 points, with 126 empty bands and a smearing of 0.1 eV.", "An element's sites are numbered as they come in the structure.", "The remaining notes are on the crystal's structure and ground state.", "r²SCAN can give a metal moments that are too large, or that the real one lacks, and can choose the wrong order."], "caution": "The crystal's structure or ground state is in some doubt; see the notes after the results.", "values": {"anisotropy_constant_MJ_per_m3": null}, "structure": {"cell": {"a": 5.911, "c": 7.249}, "sites": [["Ba", "1a", 0, 0, 0], ["Ba", "2d", "1/3", "2/3", 0.3374], ["Sc", "1b", 0, 0, 0.5], ["Hf", "2d", "1/3", "2/3", 0.8321], ["O", "3e", 0.5, 0, 0], ["O", "6i", 0.1679, 0.8321, 0.6685]], "relaxed_in": "r²SCAN", "starting_structure": "a calculated one from the Alexandria database"}, "ground_state": {"method": "r²SCAN", "program": "dft", "energy_above_hull_meV_per_atom": 32, "magnetic_order": "ferromagnetic", "kind_of_order_is_decided_in_this_method": false}, "notes_on_the_results": {"notes": ["None of the figures below is given as a value, since it is an oxide or a halide that comes out as a metal, which is often false and then spoils the anisotropy.", "Spin–orbit coupling is added to the collinear state by second variation. In r²SCAN the spin moments within atomic spheres are O1 0.08, O2 0.13 μB. The net spin moment gives μ₀M = 0.05 T.", "The spins come out lying in the plane at right angles to c. Along c they cost 0.0030 meV per magnetic atom more, so K = −0.0196 MJ/m³, to within about 0.0129 from the k-points and their smearing.", "Orbital moments within atomic spheres, in second variation, with the spins along c and then along a, and positive where parallel to the atom's spin: O2 0.004 and 0.003 μB.", "The remaining notes are on the crystal's structure and ground state.", "The magnetic order is undecided, since the lowest states are too close to rank with confidence.", "The ground state's Fermi level lies about 0.2 eV below a gap of about 4.3 eV, with 1 hole between them for every 15 atoms. The crystal's carriers and moments are those of holes in its anions' p bands. A functional without exact exchange spreads such holes too far, and so can a hybrid on the same symmetric structure. A real crystal would probably trap them, on single anions or in bonds between two, and not be a magnetic metal."]}, "run_times": {"this_property": ["r²SCAN single point with force-theorem magnetic anisotropy, 2 runs (15 atoms, 240 k-points, spin-polarised): 37 s and 97 s (1,920-point k-mesh for the non-self-consistent bands) on 16 vCPUs (AMD EPYC).", "pymatgen, Ewald sums of magnetic dipoles: 1 s on 4 vCPUs (Intel Xeon).", "Together these used 36 vCPU-minutes."]}}